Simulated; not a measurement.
{"formula": "MgAu4Zn2Sn", "space_group": "R-3m", "property": "electric field gradients and quadrupole couplings", "method": {"name": "r²SCAN", "program": "dft", "known_error": "These runs use's own PAW data, which differ from the ground state's."}, "notes": ["The gradients are for atoms at rest. Vzz is the tensor's principal value of largest size. A coupling is the size of eQVzz/h, for the isotope's tabulated quadrupole moment Q (Stone, IAEA, INDC(NDS)-0833, 2021). A site's number counts its element's sites in the structure's order.", "Spin–orbit coupling is left out, which can move the gradients at and beside Au and Sn. In our tests it moved some heavy elements' by next to nothing, and Bi's in Bi₂Se₃ by over half."], "caution": "Some of these results are doubtful; see the notes after them.", "values": {"sites": {"Mg": {"Vzz_1e21_V_per_m2": -0.17, "asymmetry": 0.0, "isotope": "25Mg", "quadrupole_coupling_size_MHz": 0.82, "highest_NQR_line_MHz": 0.246}, "Au1": {"Vzz_1e21_V_per_m2": 6.01, "asymmetry": 0.0, "Vzz_axis": "along c (towards a neighbouring Mg)", "isotope": "197Au", "quadrupole_coupling_size_MHz": 79.5, "highest_NQR_line_MHz": 39.8}, "Au2": {"Vzz_1e21_V_per_m2": 7.12, "asymmetry": 0.0, "Vzz_axis": "along c (towards a neighbouring Zn)", "isotope": "197Au", "quadrupole_coupling_size_MHz": 94.1, "highest_NQR_line_MHz": 47.1}, "Zn": {"Vzz_1e21_V_per_m2": 5.09, "asymmetry": 0.0, "isotope": "67Zn", "quadrupole_coupling_size_MHz": 15.0, "highest_NQR_line_MHz": 4.5}, "Sn": {"Vzz_1e21_V_per_m2": 7.95, "asymmetry": 0.0}}}, "structure": {"cell": {"a": 4.467, "c": 25.126}, "sites": [["Mg", "3a", 0, 0, 0], ["Au", "6c", 0, 0, 0.1113], ["Au", "6c", 0, 0, 0.3797], ["Zn", "6c", 0, 0, 0.267], ["Sn", "3b", 0, 0, 0.5]], "relaxed_in": "r²SCAN", "starting_structure": "a calculated one from the Alexandria database"}, "ground_state": {"method": "r²SCAN", "program": "dft", "energy_above_hull_meV_per_atom": 84, "magnetic_order": "none"}, "notes_on_the_results": {"notes": ["At Au2, a coarser mesh of k-points changes the gradient by 6%.", "By Löwdin's projections in the DFT code, Au1's d orbitals hold 9.74 electrons, and dxy + dx²−y² − (dxz + dyz)/2 − dz² is −0.01, with z along the axis of Vzz; Au2's d orbitals hold 9.79 electrons, and dxy + dx²−y² − (dxz + dyz)/2 − dz² is +0.01, with z along the axis of Vzz. These counts move charge from anions to cations, so they compare only between sites with like neighbours, and to about 0.03 electron. A positive imbalance makes Vzz more positive, but uneven p orbitals, which aren't counted, often outweigh it.", "The gradient at Au1 and Au2 is less sure than the known error says. Those of linear gold(I) were 11 to 38% too small, and those of square-planar gold(III) up to 1.9 mm/s off, most of all where the measured one is near zero.", "At Mg, Zn and Sn, a coarser mesh of k-points may change the gradient by up to a quarter, or by 0.04 × 10²¹ V/m² where it is small."]}, "run_times": {"this_property": ["r²SCAN single point with electric field gradients (8 atoms, 2,916 k-points): 2.1 min on 4 vCPUs (Intel Xeon).", "r²SCAN single point with electric field gradients on a coarser k-mesh as a check (8 atoms, 1,372 k-points): 47 s on 4 vCPUs (Intel Xeon).", "r²SCAN single point (8 atoms, 722 k-points): 26 s on 4 vCPUs (AMD EPYC).", "Together these used 13 vCPU-minutes."]}}